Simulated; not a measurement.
{"formula": "Be2B", "space_group": "Fm-3m", "property": "relaxed structure and ground state", "method": {"name": "vdW-DF3-opt2", "program": "VASP 6.6.1", "in_general": "The crystal is relaxed with density functional theory in VASP, a plane-wave PAW code, using vdW-DF3-opt2, a nonlocal van der Waals functional, with spin. DFT starts from a learned potential's guess (PET-MAD or PET-OMat) where that lies near the starting structure, and from the starting structure too where the guess goes far. A few collinear magnetic orders are tried wherever a moment survives, and the relaxation keeps the starting symmetry unless such an order lowers it. All this is at 0 K, for perfectly ordered crystals, without zero-point energy, spin–orbit coupling or a Hubbard U. VASP gives the energies, forces and stresses, and our own optimiser moves the atoms and the cell, with the stress corrected for the finite cutoff."}, "values": {"volume_Å3_per_atom": 7.89, "density_g_per_cm3": 2.02, "formation_energy_eV_per_atom": 0.018, "band_gap_eV": 0.0, "magnetic_order": "none"}, "structure": {"cell": {"a": 4.557}, "sites": [["Be", "8c", 0.25, 0.25, 0.25], ["B", "4a", 0, 0, 0]], "relaxed_in": "vdW-DF3-opt2", "starting_structure": "a measured one from the Crystallography Open Database", "before_relaxation": {"space_group": "Fm-3m", "cell": {"a": 4.67}, "sites": [["Be", "8c", 0.25, 0.25, 0.25], ["B", "4a", 0, 0, 0]]}}, "measured": ["Measured at an unlisted temperature: a = 4.670 Å (Wyckoff, Crystal Structures, volume 1, 1963; COD 9009052). The relaxed volume is 7.1% smaller."], "notes_on_the_results": {"notes": ["Relaxed Be₂B: space group Fm-3m, 3 atoms in the primitive cell, 7.89 Å³ per atom, 2.02 g/cm³", "Neighbours: Be has 4 B at 1.97 Å and 6 Be at 2.28 Å [BeB₄ tetrahedron]. B has 8 Be at 1.97 Å [BBe₈ cube].", "Formation energy: 0.018 eV per atom, from hcp Be (space group P6_3/mmc) and α-rhombohedral B (space group R-3m).", "Magnetism: no moments survive from a start with parallel spins.", "Band gap (vdW-DF3-opt2): none, so it is a metal. The density of states at the Fermi level, averaged over about 0.1 eV, is 0.25 per eV per atom."]}, "run_times": {"this_calculation": ["VASP, vdW-DF3-opt2 single point (3 atoms, 6×6×6 k-mesh, spin-polarised, light settings): 8 s on 16 vCPUs (Intel Xeon).", "The learned potential PET-OMat, finite-difference Hessian to precondition DFT's relaxation, 2 runs (3 atoms): 9 to 11 s each on 4 vCPUs (AMD EPYC).", "VASP, vdW-DF3-opt2 relaxation, 2 runs (3 atoms, 3 steps): 15 s (9×9×9 k-mesh) and 26 s (17×17×17 k-mesh) on 16 vCPUs (Intel Xeon).", "VASP, vdW-DF3-opt2 single point with band energies (3 atoms, 12×12×12 k-mesh, bands at 145 k-points): 13 s on 16 vCPUs (Intel Xeon).", "Together these used 18 vCPU-minutes."]}}